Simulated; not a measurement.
{"formula": "CdZnS2", "space_group": "Pmn2_1", "property": "electronic permittivity and Born charges", "method": {"name": "HSE06 perturbation theory, with the ions held, on the structure from r²SCAN", "program": "dft", "known_error": "In our tests of HSE06 on 19 crystals without moments, the electronic permittivity was typically 2% from the measured one, and at worst 35% too low."}, "notes": ["The indices and the reflectance, at normal incidence, hold well below the gap and above the vibrations, and the polarisability is by Clausius and Mossotti's relation. A single permittivity is a mean over directions, and the single index and the reflectance follow from the mean electronic permittivity. The principal indices are listed lowest first, and the birefringence is their spread.", "Tensors have x along a and y in the plane of a and b, and a Born tensor is that of the atom at its site's listed position, with a row for each direction of the field. An element's sites are numbered in the structure's order.", "The structure's stability wasn't tested in HSE06.", "The remaining notes are on the crystal's structure and ground state.", "The gap in r²SCAN is typically 20 to 30% too narrow, by our tests."], "values": {"electronic_permittivity": 5.14, "refractive_index": 2.27, "principal_refractive_indices": [2.252, 2.271, 2.281], "birefringence": 0.029, "reflectance_below_the_gap": 0.151, "electronic_polarisability_Å3_per_formula_unit": 12.3, "electronic_permittivity_tensor": [[5.07, 0, 0], [0, 5.2, 0], [0, 0, 5.16]], "born_charges_e": [{"site": "Cd", "mean": 2.14, "tensor": [[2.04, 0, 0], [0, 2.19, 0], [0, -0.1, 2.2]]}, {"site": "Zn", "mean": 2.07, "tensor": [[2.07, 0, 0], [0, 2.02, -0.01], [0, -0.11, 2.11]]}, {"site": "S1", "mean": -2.11, "tensor": [[-1.98, 0, 0], [0, -2.24, 0.05], [0, -0.01, -2.11]]}, {"site": "S2", "mean": -2.1, "tensor": [[-2.12, 0, 0], [0, -1.97, 0.05], [0, 0.01, -2.2]]}]}, "structure": {"cell": {"a": 3.956, "b": 6.984, "c": 6.455}, "sites": [["Cd", "2a", 0, 0.0945, 0], ["Zn", "2a", 0, 0.4223, 0.4976], ["S", "2a", 0, 0.1053, 0.608], ["S", "2a", 0, 0.4367, 0.1322]], "relaxed_in": "r²SCAN", "starting_structure": "a calculated one from the Alexandria database"}, "ground_state": {"method": "r²SCAN", "program": "dft", "energy_above_hull_meV_per_atom": 21, "magnetic_order": "none"}, "notes_on_the_results": {"notes": ["The remaining notes are on the crystal's structure and ground state.", "Another structure of this formula, one built by analogy in space group I-42d, lies 13 meV per atom below the crystal."]}, "run_times": {"this_property": ["HSE06 single point (8 atoms, 24 k-points): 14 s on 16 vCPUs (Intel Xeon).", "HSE06 DFPT permittivity and Born charges with their ground state (8 atoms, 24 k-points, 360-point k-mesh for the field's response in a reduced basis, 576-point k-mesh for the sum of the electric susceptibility, 12-point k-mesh for the exact exchange in that response): 17 min on 32 vCPUs (Intel Xeon).", "Together these used 8.9 vCPU-hours."]}}